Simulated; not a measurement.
{"formula": "MgCoO3", "space_group": "P-1", "property": "orbital make-up of the electronic states", "method": {"name": "r²SCAN+U (U = 2.3 eV on Co), with Löwdin's projections of the states", "program": "our DFT code", "known_error": "In our tests on eleven compounds of Cr to Ni, VASP's U, which acts on other orbitals than our DFT code's, gave the d states 1 to 9 points more of the valence edge, in one made the lowest empty state another band's, and moved the d states' centre up by up to 0.4 eV and the anion's p down by up to 0.6 in the five where those were compared, while another choice of orbitals often changes a share by 10 to 60% of itself."}, "notes": ["Our DFT code projects the states on free atoms' orbitals, made orthogonal by Löwdin's method, and our own script averages over energy, so counts and shares are approximate.", "A shell's centre is the mean energy of the middle 80% of its filled states, over all its element's atoms, and its marks are the means around their 10% and 90% points. Its count includes its share of the bonds, so a formally empty shell has one too.", "What a shell has below the lowest energy that is counted, as in the 2s bands of N, O and F, is left out, so its count can be short.", "Energies are from the valence-band top, and states are counted down to −12 eV. A shell may have gaps between its marks, so its centre is a mean and needn't be a level. Weight in a distant band can pull a mark far out, and the centre too.", "The U lowers the filled states of the shell that it acts on and raises the empty ones, so these figures depend on its size.", "The shares of the highest filled and the lowest empty state are means over any states that are degenerate with them. Those within 0.3 eV can differ, since a flatter band nearby can outweigh that state.", "The rest of the states lies in shells that aren't named, such as most elements' outer s, or in no orbital, as between the atoms. Most metals' empty p shells aren't projected on, so their neighbours' counts and shares take in part of that weight.", "The remaining notes are on the crystal's structure and ground state.", "In our tests on oxides, the gap in r²SCAN with a U missed measured ones by 0.5 eV on average, and was about as often too wide as too narrow.", "r²SCAN+U can choose the wrong magnetic order, or give one to a crystal that really has none.", "With a U, an order of the d orbitals can distort a crystal far more than it really does."], "caution": "The crystal's structure or ground state is in some doubt; see the notes after the results.", "structure": {"cell": {"a": 4.863, "b": 4.878, "c": 5.303, "alpha": 116.74, "beta": 90.5, "gamma": 119.2}, "sites": [["Mg", "2i", 0.1429, 0.2796, 0.4202], ["Co", "2i", 0.3346, 0.6831, 0.0197], ["O", "2i", 0.0643, 0.7782, 0.2311], ["O", "2i", 0.2821, 0.824, 0.7667], ["O", "2i", 0.4546, 0.513, 0.2303]], "relaxed_in": "r²SCAN+U (U = 2.3 eV on Co)", "starting_structure": "a calculated one from the Materials Project"}, "values": {"filled_shells": {"Co 3d": {"electrons_per_atom": 6.9, "centre_eV": -3.42, "lower_mark_eV": -5.9, "upper_mark_eV": -0.8}, "O 2p": {"electrons_per_atom": 5.1, "centre_eV": -2.82, "lower_mark_eV": -5.5, "upper_mark_eV": -0.6}}, "shares_within_0.3_eV_of_the_valence_band_top_percent": {"O 2p": 69, "Co 3d": 29, "the rest": 2}, "shares_within_0.3_eV_of_the_conduction_band_bottom_percent": {"Co 3d": 76, "O 2p": 22, "the rest": 2}, "shares_of_the_highest_filled_state_percent": {"O 2p": 67, "Co 3d": 31, "the rest": 1}, "shares_of_the_lowest_empty_state_percent": {"Co 3d": 75, "O 2p": 20, "the rest": 4}}, "ground_state": {"method": "r²SCAN+U", "program": "our DFT code", "energy_above_hull_meV_per_atom": 97, "magnetic_order": "antiferromagnetic"}, "notes_on_the_results": {"notes": ["The remaining notes are on the crystal's structure and ground state.", "The crystal's relaxation began in space group R-3 with 10 atoms in the primitive cell, and didn't keep that symmetry.", "Learned potentials relaxed some other structures of this formula and put them higher, and DFT didn't calculate them, so one may still be lower.", "The electrons with a U may settle in several states, and this is the lowest that a search found in this cell."]}, "run_times": {"this_property": ["Our DFT code, r²SCAN+U single point with density of states (10 atoms, 252 k-points, 2,520-point k-mesh for the density of states, spin-polarised): 2.3 min on 16 vCPUs (AMD EPYC)."]}}